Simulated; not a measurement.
{"formula": "Ba3CaNi", "space_group": "Pm-3m", "property": "orbital make-up of the electronic states", "method": {"name": "r²SCAN, with Löwdin's projections of the states", "program": "our DFT code", "known_error": "In our tests on 61 crystals, our DFT code and VASP agreed within 0.05 eV on a centre and 1 point on a share nine times in ten, but another choice of orbitals often changes a share by 10 to 60% of itself, and typically moves a centre by 0.1 eV, or by 0.3 for an early metal's d and 0.7 for a metal's p."}, "notes": ["Our DFT code projects the states on free atoms' orbitals, made orthogonal by Löwdin's method, and our own script averages over energy, so counts and shares are approximate.", "A shell's centre is the mean energy of the middle 80% of its filled states, over all its element's atoms, and its marks are the means around their 10% and 90% points. Its count includes its share of the bonds, so a formally empty shell has one too.", "Energies are from the Fermi level, and states are counted down to −12 eV, or −17 for Ba 5p. A shell may have gaps between its marks, so its centre is a mean and needn't be a level. Weight in a distant band can pull a mark far out, and the centre too.", "Densities of states are of both spins, and are converged to about 5%, except beside narrow peaks and in dips. Those at the Fermi level are averaged over about 0.1 eV, so beside a steep edge they take in its tail.", "The rest of the states lies in shells that aren't named, such as most elements' outer s, or in no orbital, as between the atoms. Most metals' empty p shells aren't projected on, so their neighbours' counts and shares take in part of that weight.", "The empty d shells of Ba and Ca are projected on for the shares, and not for the counts.", "The d shells of Ba and Ca are wide enough to take in part of the neighbours' states, so their weight at the Fermi level can be too high.", "These states are calculated without spin–orbit coupling, which would split Ba 5p."], "structure": {"cell": {"a": 6.206}, "sites": [["Ba", "3c", 0, 0.5, 0.5], ["Ca", "1a", 0, 0, 0], ["Ni", "1b", 0.5, 0.5, 0.5]], "relaxed_in": "r²SCAN", "starting_structure": "a calculated one from the Alexandria database"}, "values": {"filled_shells": {"Ba 5p": {"electrons_per_atom": 6.0, "centre_eV": -14.21, "lower_mark_eV": -14.4, "upper_mark_eV": -14.0}, "Ni 3d": {"electrons_per_atom": 9.2, "centre_eV": -1.39, "lower_mark_eV": -1.5, "upper_mark_eV": -1.2}}, "states_at_the_fermi_level_per_eV_per_atom": 0.68, "mean_states_per_eV_per_atom_in_ranges_from_the_fermi_level": {"−1.5 to 0 eV": 1.68, "−0.3 to 0 eV": 0.79, "0 to 0.3 eV": 0.63, "0 to 1.5 eV": 1.67}, "shares_at_the_fermi_level_percent": {"Ba 5d": 58, "Ca 3d": 15, "Ni 3d": 3, "the rest": 23}, "states_at_the_fermi_level_per_eV_per_atom_of_its_element": {"Ba 5d": 0.65, "Ca 3d": 0.52, "Ni 3d": 0.12}}, "ground_state": {"method": "r²SCAN", "program": "our DFT code", "energy_above_hull_meV_per_atom": 105, "magnetic_order": "none"}, "notes_on_the_results": {"notes": ["Within 1.5 eV of the Fermi level the density of states, per eV and atom and averaged over about 0.1 eV, is highest (5.99) at −1.45 eV. It stays above half of that from −1.58 to −1.27 eV, which reaches beyond those 1.5 eV. Within 1.5 eV of the Fermi level it is lowest (0.15) at −0.95 eV."]}, "run_times": {"this_property": ["Our DFT code, r²SCAN single point with density of states, 2 runs (5 atoms, 6×6×6 k-mesh, 11×11×11 k-mesh for the density of states): 17 s each on 4 vCPUs (AMD EPYC).", "Of these, the runs added for the analysis of the shells (methods run: r²SCAN) used 68 vCPU-seconds.", "Of these, the runs added for the analysis of the Fermi level (methods run: r²SCAN) used 68 vCPU-seconds.", "A calculation may also rest on runs that weren't added for it."]}}